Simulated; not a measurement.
{"formula": "CuSi2P3", "space_group": "Cc", "property": "point defect", "of": {"defect": "Tb on Cu's site"}, "method": {"name": "HSE06 supercell at one k-point, with the atoms held where r²SCAN left them after a search in PBEsol, and corrected for its size, with the 4f electrons of Tb held in the core, as many as Tb³⁺ has", "program": "VASP 6.6.1, with our DFT code for the band gap and the permittivities, and pydefect 0.10.1 for the correction", "known_error": "This sort of defect wasn't checked systematically, but donors' levels deeper than 0.1 eV were 0.3 eV from measured ones on average, and anion vacancies' 0.5 eV; any level at which the 4f shell of Tb gains or loses an electron is missing, and so is any charge that needs one."}, "notes": ["Only the nearest neighbours are listed, so longer bonds may be left out."], "caution": "Some of these results are doubtful; see the notes after them.", "values": {"host_band_gap_eV": 0.98, "stable_charges": [2, 1, 0], "further_charges_may_be_stable": true, "transition_levels": [{"charges": "+2/+1", "above_valence_band_eV": null, "below_conduction_band_eV": null}, {"charges": "+1/0", "above_valence_band_eV": null, "below_conduction_band_eV": null}]}, "structure": {"cell": {"a": 6.383, "b": 11.104, "c": 6.389, "beta": 109.06}, "sites": [["Cu", "4a", 0, 0.0859, 0], ["Si", "4a", 0.0054, 0.249, 0.497], ["Si", "4a", 0.4834, 0.0824, 0.4958], ["P", "4a", 0.1176, 0.0832, 0.3729], ["P", "4a", 0.1245, 0.2526, 0.8769], ["P", "4a", 0.1267, 0.4183, 0.374]], "relaxed_in": "r²SCAN", "starting_structure": "a calculated one from the Alexandria database"}, "ground_state": {"method": "r²SCAN", "program": "our DFT code", "energy_above_hull_meV_per_atom": 0, "magnetic_order": "none"}, "notes_on_the_results": {"notes": ["Charges from +2 to 0 were calculated, in a supercell of 48 atoms whose images lie 9.8 Å apart. There, at one mean-value k-point, away from Γ, VASP relaxed twelve defect structures with PBEsol, and then, with r²SCAN, the best at each charge that the defect held. A relaxation stops, often at its first step in the second functional, once it is predicted to gain under 4 meV more in the first or 8 meV in the second, and that gain is counted. One that runs out of steps may have up to 50 meV left. The size correction (after Kumagai and Oba) uses a static permittivity of 12.4 to 13.1 by axis, from our DFT code's perturbation theory with r²SCAN. That functional gives this crystal a direct gap of only 0.52 eV, so the permittivity is a rough one, from a coarse k-mesh that avoids the points of high symmetry.", "VASP then ran HSE06 on three of the defect's structures and on the perfect cell, with the atoms held. Those are the states that were stable in r²SCAN or might become so, and the hybrid hasn't tested any other charge. The valence-band top is the perfect cell's highest level, moved by r²SCAN's step from its k-point to the true top, and the gap of 1.0 eV is HSE06's by our DFT code.", "A carrier is widely spread in the hybrid. In so small a cell its exchange with itself and the size correction then make its level too deep, so that isn't settled.", "As the Fermi level rises through the gap, the defect's charge goes from +2 to +1, then 0. (+2/+1) isn't settled, and came out 0.61 eV above the valence-band top and 0.37 eV below the conduction-band bottom. (+1/0) isn't settled, and came out 0.84 eV above the valence-band top and 0.14 eV below the conduction-band bottom. No negative state was found to be stable in the gap.", "Counting from the valence-band top, the study from r²SCAN's energies, in the same gap, has (+2/+1) at 0.69 eV; (+1/0) at 0.94 eV.", "At a charge of +2, it has 4 P at 2.57 to 2.95 Å and 1 Cu at 3.03 Å, where Cu had 4 P at 2.26 Å, and lies 0.9 Å off the site. At a charge of +1, with one unpaired electron and 40% of the atoms' spin on one Tb, two Si and one P, it has 4 P at 2.57 to 2.97 Å and 1 Cu at 3.03 Å, where Cu had 4 P at 2.26 Å, and lies 0.9 Å off the site. At a charge of 0, it has 4 P at 2.58 to 2.94 Å, 1 Cu at 3.08 Å and 1 Si at 3.14 Å, where Cu had 4 P at 2.26 Å, and lies 0.9 Å off the site, and one P atom has moved 0.7 Å away from the defect's site.", "At a charge of +1 and 0 a carrier has a wide orbital, which in so small a cell gains up to 0.15 eV too much by exchange with itself, so it may be bound that much less.", "The 4f electrons of Tb are held in the core, so any band edge, level or trapping that they would bring is left out. No run was made at a negative charge, since the search stops where PBEsol shows no level of the defect's own for more electrons, so such a state isn't ruled out.", "In r²SCAN another spin lay about as low at a charge of 0. The hybrid wasn't run with that spin, so such a charge may be more stable than it seems here.", "The remaining notes are on the crystal's structure and ground state.", "At its size, the gap in r²SCAN is typically 20 to 40% too narrow, by our tests, and can be under half the real one."]}, "run_times": {"this_property": ["Our DFT code, r²SCAN single point (12 atoms, 36 k-points): 8 s on 4 vCPUs (AMD EPYC).", "Our DFT code, HSE06 single point with band energies (12 atoms, 80 k-points, bands at 4 k-points): 1.9 min on 16 vCPUs (AMD EPYC).", "Our DFT code, r²SCAN single point with band energies (12 atoms, 100 k-points, bands at 4 k-points): 13 s on 4 vCPUs (AMD EPYC).", "Our DFT code, r²SCAN DFPT permittivity and Born charges with their ground state (12 atoms, 36 k-points): 66 s on 16 vCPUs (AMD EPYC).", "Our DFT code, r²SCAN DFPT Γ-point phonons with their ground state (12 atoms, 36 k-points): 7.7 min on 16 vCPUs (AMD EPYC).", "pydefect, finite-size charge corrections, 10 runs: 2 to 3 s each on 4 vCPUs, summing to 24 s.", "Its runs, timed or not, include those on the perfect crystal, and the semilocal search for the defect's structures."]}}